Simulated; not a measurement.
{"material": "amorphous Al₀.₉Ge₀.₁O₁.₅₅ on GaN", "family": "amorphous insulators on GaN and silicon carbide", "design": {"channel": "GaN", "host": "Al", "guest": "Ge", "share": 0.1, "nitrogen": 0}, "what": "one periodic stack of amorphous Al₀.₉Ge₀.₁O₁.₅₅ and GaN(0001), with two interfaces", "formula": "Al46Ga120Ge5H18N120O88", "method": "Quenched from the melt with the learned potential PET-MAD, and partly relaxed in r²SCAN with the channel's inner planes held. The barriers use this stack's line-up, HSE06 edges for the channel, and dielectric-dependent PBE0 edges for the vibrating glass. The channel is two mirrored halves, whose backs are capped with hydrogen and face each other across a gap.", "check_against_measurements": {"summary": "Barriers for holes were compared with 18 photoemission values from three groups, mostly of simple oxides on GaN. A change of insulator within one group's values was 0.63 eV off, against 1.03 eV for predicting no change, but among the metal oxides alone it was hardly better than predicting no change. Barriers for electrons failed the same check (1.6 eV off, no better than no change), and oxynitrides, the interface's own dipole and the other properties are unchecked.", "properties": {"barrier for holes": {"bar": "missed, with an error in a change of 0.63 eV, where 0.5 was allowed and predicting no change gives 1.03", "least_change_taken_as_resolved": "0.65 eV"}}, "failed": {"barrier for electrons": "an error in a change of 1.63 eV, against a bar of 0.50 and 1.60 for predicting no change"}}, "known_limit": "Against 12 measured cases on GaN and SiC, ten of this method's conduction edges were within about 0.8 eV, as often high as low. MgO's was about 3 eV too low, and that of an oxide of Al and Ti 1.5 eV too high. So a change in the barrier for electrons between insulators was no better than predicting none.", "caveats": ["By our own rule, a cell is partly crystallised if its cations' strongest Bragg peak is over half a perfect crystal's. Glassy ones have 0.15 to 0.4 of it, and some lie between.", "The hybrid's gaps of these glasses can miss those of real films by about 2 eV either way. Silica's is 9.9 eV against a measured 8.9 (Afanas'ev and Stesmans, 2000), and MgO's barriers on GaN are 2.3 eV for holes and 0.1 for electrons, against a measured 1.2 and 2.8 (Supardan and colleagues, 2019)."], "against_photoemission": "This very pair wasn't compared. In the check's Al₂O₃ on GaN, the insulator's conduction edge over the channel's valence edge is 0.13 eV above the median of 3 series of measurements (whose values span 0.8 eV), and the barrier for holes is within 0.1 eV of the median of 2 series of measurements (whose values span 0.8 eV). This design may miss by another amount.", "quench_ps": 13.8, "partly_crystallised": false, "strongest_bragg_peak_of_the_cations": 0.229, "barriers_ev": {"electrons": 2.989, "holes": 0.866}, "r2scan_gap_at_one_k_point_ev": 1.272, "largest_force_left_ev_angstrom": 0.13, "structure_from_learned_potential": {"lattice_angstrom": [[9.567, 5.524, 0.0], [-9.567, 5.524, 0.0], [0.0, 0.0, 47.009]], "sites_fractional": [["Ga", 0.0024, 0.498, 0.5961], ["Ga", 0.1623, 0.8367, 0.5962], ["Ga", 0.9959, 0.9961, 0.5969], ["Ga", 0.1655, 0.3339, 0.5974], ["Ga", 0.3245, 0.6597, 0.5976], ["Ga", 0.3297, 0.1665, 0.5967], ["Ga", 0.51, 0.496, 0.5969], ["Ga", 0.6501, 0.8213, 0.5978], ["Ga", 0.4941, 0.9956, 0.5959], ["Ga", 0.6656, 0.3285, 0.5949], ["Ga", 0.8359, 0.6707, 0.5955], ["Ga", 0.8338, 0.1626, 0.5942], ["N", 0.1605, 0.6692, 0.5826], ["N", 0.3315, 0.0016, 0.5828], ["N", 0.1627, 0.1657, 0.5837], ["N", 0.3389, 0.4961, 0.5845], ["N", 0.4902, 0.8278, 0.5829], ["N", 0.4992, 0.3279, 0.5827], ["N", 0.6677, 0.6674, 0.5831], ["N", 0.8237, 0.9897, 0.5842], ["N", 0.6647, 0.1608, 0.5829], ["N", 0.832, 0.499, 0.5834], ["N", 0.9989, 0.8362, 0.5815], ["N", 0.0005, 0.3329, 0.5823], ["Ga", 0.1661, 0.6675, 0.5415], ["Ga", 0.333, 0.0002, 0.5414], ["Ga", 0.1662, 0.1666, 0.5419], ["Ga", 0.3343, 0.4995, 0.5423], ["Ga", 0.4987, 0.8324, 0.5415], ["Ga", 0.4995, 0.3327, 0.5412], ["Ga", 0.6669, 0.6672, 0.5415], ["Ga", 0.8319, 0.9975, 0.5419], ["Ga", 0.666, 0.1656, 0.5411], ["Ga", 0.8337, 0.5004, 0.5416], ["Ga", 0.0004, 0.8341, 0.5409], ["Ga", 0.0008, 0.334, 0.541], ["N", 0.0, 0.5, 0.528], ["N", 0.1667, 0.8333, 0.528], ["N", 0.0, 0.0, 0.528], ["N", 0.1667, 0.3333, 0.528], ["N", 0.3333, 0.6667, 0.528], ["N", 0.3333, 0.1667, 0.528], ["N", 0.5, 0.5, 0.528], ["N", 0.6667, 0.8333, 0.528], ["N", 0.5, 0.0, 0.528], ["N", 0.6667, 0.3333, 0.528], ["N", 0.8333, 0.6667, 0.528], ["N", 0.8333, 0.1667, 0.528], ["Ga", 0.0, 0.5, 0.4864], ["Ga", 0.1667, 0.8333, 0.4864], ["Ga", 0.0, 0.0, 0.4864], ["Ga", 0.1667, 0.3333, 0.4864], ["Ga", 0.3333, 0.6667, 0.4864], ["Ga", 0.3333, 0.1667, 0.4864], ["Ga", 0.5, 0.5, 0.4864], ["Ga", 0.6667, 0.8333, 0.4864], ["Ga", 0.5, 0.0, 0.4864], ["Ga", 0.6667, 0.3333, 0.4864], ["Ga", 0.8333, 0.6667, 0.4864], ["Ga", 0.8333, 0.1667, 0.4864], ["N", 0.1667, 0.6667, 0.4727], ["N", 0.3333, 1.0, 0.4727], ["N", 0.1667, 0.1667, 0.4727], ["N", 0.3333, 0.5, 0.4727], ["N", 0.5, 0.8333, 0.4727], ["N", 0.5, 0.3333, 0.4727], ["N", 0.6667, 0.6667, 0.4727], ["N", 0.8333, 1.0, 0.4727], ["N", 0.6667, 0.1667, 0.4727], ["N", 0.8333, 0.5, 0.4727], ["N", 0.0, 0.8333, 0.4727], ["N", 1.0, 0.3333, 0.4727], ["Ga", 0.1667, 0.6667, 0.4311], ["Ga", 0.3333, 1.0, 0.4311], ["Ga", 0.1667, 0.1667, 0.4311], ["Ga", 0.3333, 0.5, 0.4311], ["Ga", 0.5, 0.8333, 0.4311], ["Ga", 0.5, 0.3333, 0.4311], ["Ga", 0.6667, 0.6667, 0.4311], ["Ga", 0.8333, 1.0, 0.4311], ["Ga", 0.6667, 0.1667, 0.4311], ["Ga", 0.8333, 0.5, 0.4311], ["Ga", 0.0, 0.8333, 0.4311], ["Ga", 1.0, 0.3333, 0.4311], ["N", 0.0, 0.5, 0.4175], ["N", 0.1667, 0.8333, 0.4175], ["N", 0.0, 0.0, 0.4175], ["N", 0.1667, 0.3333, 0.4175], ["N", 0.3333, 0.6667, 0.4175], ["N", 0.3333, 0.1667, 0.4175], ["N", 0.5, 0.5, 0.4175], ["N", 0.6667, 0.8333, 0.4175], ["N", 0.5, 0.0, 0.4175], ["N", 0.6667, 0.3333, 0.4175], ["N", 0.8333, 0.6667, 0.4175], ["N", 0.8333, 0.1667, 0.4175], ["Ga", 0.0, 0.5, 0.3759], ["Ga", 0.1667, 0.8333, 0.3759], ["Ga", 0.0, 0.0, 0.3759], ["Ga", 0.1667, 0.3333, 0.3759], ["Ga", 0.3333, 0.6667, 0.3759], ["Ga", 0.3333, 0.1667, 0.3759], ["Ga", 0.5, 0.5, 0.3759], ["Ga", 0.6667, 0.8333, 0.3759], ["Ga", 0.5, 0.0, 0.3759], ["Ga", 0.6667, 0.3333, 0.3759], ["Ga", 0.8333, 0.6667, 0.3759], ["Ga", 0.8333, 0.1667, 0.3759], ["N", 0.1667, 0.6667, 0.3622], ["N", 0.3333, 1.0, 0.3622], ["N", 0.1667, 0.1667, 0.3622], ["N", 0.3333, 0.5, 0.3622], ["N", 0.5, 0.8333, 0.3622], ["N", 0.5, 0.3333, 0.3622], ["N", 0.6667, 0.6667, 0.3622], ["N", 0.8333, 1.0, 0.3622], ["N", 0.6667, 0.1667, 0.3622], ["N", 0.8333, 0.5, 0.3622], ["N", 0.0, 0.8333, 0.3622], ["N", 1.0, 0.3333, 0.3622], ["H", 0.3333, 1.0, 0.3405], ["H", 0.1667, 0.1667, 0.3405], ["H", 0.3333, 0.5, 0.3405], ["H", 0.5, 0.8333, 0.3405], ["H", 0.6667, 0.6667, 0.3405], ["H", 0.6667, 0.1667, 0.3405], ["H", 0.8333, 0.5, 0.3405], ["H", 0.0, 0.8333, 0.3405], ["H", 1.0, 0.3333, 0.3405], ["Ga", 0.0032, 0.5015, 0.0003], ["Ga", 0.1702, 0.8302, 0.9991], ["Ga", 0.0065, 0.0068, 0.9995], ["Ga", 0.1722, 0.3356, 0.0011], ["Ga", 0.3395, 0.6668, 0.007], ["Ga", 0.3335, 0.1654, 0.0009], ["Ga", 0.5041, 0.5048, 0.9975], ["Ga", 0.677, 0.8306, 0.9979], ["Ga", 0.5045, 0.0055, 0.0007], ["Ga", 0.6754, 0.3375, 0.9995], ["Ga", 0.8378, 0.6681, 0.0009], ["Ga", 0.8341, 0.165, 0.999], ["N", 0.172, 0.6671, 0.0144], ["N", 0.3347, 0.9972, 0.0139], ["N", 0.1699, 0.1672, 0.0153], ["N", 0.34, 0.5024, 0.0151], ["N", 0.5088, 0.8369, 0.0112], ["N", 0.5041, 0.3349, 0.0115], ["N", 0.6723, 0.6683, 0.0145], ["N", 0.8365, 0.0011, 0.0132], ["N", 0.6712, 0.169, 0.0139], ["N", 0.8379, 0.502, 0.0146], ["N", 0.007, 0.8376, 0.0121], ["N", 0.0002, 0.3325, 0.0125], ["Ga", 0.1658, 0.6668, 0.0562], ["Ga", 0.333, 0.9996, 0.0553], ["Ga", 0.1667, 0.1661, 0.0558], ["Ga", 0.3345, 0.4985, 0.0563], ["Ga", 0.5036, 0.8357, 0.0554], ["Ga", 0.5009, 0.3342, 0.0542], ["Ga", 0.6671, 0.6668, 0.0551], ["Ga", 0.834, 0.0002, 0.0547], ["Ga", 0.6682, 0.1679, 0.0552], ["Ga", 0.8334, 0.5001, 0.0555], ["Ga", 0.0009, 0.8344, 0.0546], ["Ga", 0.9996, 0.3327, 0.0547], ["N", 0.0, 0.5, 0.0689], ["N", 0.1667, 0.8333, 0.0689], ["N", 0.0, 0.0, 0.0689], ["N", 0.1667, 0.3333, 0.0689], ["N", 0.3333, 0.6667, 0.0689], ["N", 0.3333, 0.1667, 0.0689], ["N", 0.5, 0.5, 0.0689], ["N", 0.6667, 0.8333, 0.0689], ["N", 0.5, 0.0, 0.0689], ["N", 0.6667, 0.3333, 0.0689], ["N", 0.8333, 0.6667, 0.0689], ["N", 0.8333, 0.1667, 0.0689], ["Ga", 0.0, 0.5, 0.1105], ["Ga", 0.1667, 0.8333, 0.1105], ["Ga", 0.0, 0.0, 0.1105], ["Ga", 0.1667, 0.3333, 0.1105], ["Ga", 0.3333, 0.6667, 0.1105], ["Ga", 0.3333, 0.1667, 0.1105], ["Ga", 0.5, 0.5, 0.1105], ["Ga", 0.6667, 0.8333, 0.1105], ["Ga", 0.5, 0.0, 0.1105], ["Ga", 0.6667, 0.3333, 0.1105], ["Ga", 0.8333, 0.6667, 0.1105], ["Ga", 0.8333, 0.1667, 0.1105], ["N", 0.1667, 0.6667, 0.1241], ["N", 0.3333, 1.0, 0.1241], ["N", 0.1667, 0.1667, 0.1241], ["N", 0.3333, 0.5, 0.1241], ["N", 0.5, 0.8333, 0.1241], ["N", 0.5, 0.3333, 0.1241], ["N", 0.6667, 0.6667, 0.1241], ["N", 0.8333, 1.0, 0.1241], ["N", 0.6667, 0.1667, 0.1241], ["N", 0.8333, 0.5, 0.1241], ["N", 0.0, 0.8333, 0.1241], ["N", 1.0, 0.3333, 0.1241], ["Ga", 0.1667, 0.6667, 0.1657], ["Ga", 0.3333, 1.0, 0.1657], ["Ga", 0.1667, 0.1667, 0.1657], ["Ga", 0.3333, 0.5, 0.1657], ["Ga", 0.5, 0.8333, 0.1657], ["Ga", 0.5, 0.3333, 0.1657], ["Ga", 0.6667, 0.6667, 0.1657], ["Ga", 0.8333, 1.0, 0.1657], ["Ga", 0.6667, 0.1667, 0.1657], ["Ga", 0.8333, 0.5, 0.1657], ["Ga", 0.0, 0.8333, 0.1657], ["Ga", 1.0, 0.3333, 0.1657], ["N", 0.0, 0.5, 0.1794], ["N", 0.1667, 0.8333, 0.1794], ["N", 0.0, 0.0, 0.1794], ["N", 0.1667, 0.3333, 0.1794], ["N", 0.3333, 0.6667, 0.1794], ["N", 0.3333, 0.1667, 0.1794], ["N", 0.5, 0.5, 0.1794], ["N", 0.6667, 0.8333, 0.1794], ["N", 0.5, 0.0, 0.1794], ["N", 0.6667, 0.3333, 0.1794], ["N", 0.8333, 0.6667, 0.1794], ["N", 0.8333, 0.1667, 0.1794], ["Ga", 0.0, 0.5, 0.221], ["Ga", 0.1667, 0.8333, 0.221], ["Ga", 0.0, 0.0, 0.221], ["Ga", 0.1667, 0.3333, 0.221], ["Ga", 0.3333, 0.6667, 0.221], ["Ga", 0.3333, 0.1667, 0.221], ["Ga", 0.5, 0.5, 0.221], ["Ga", 0.6667, 0.8333, 0.221], ["Ga", 0.5, 0.0, 0.221], ["Ga", 0.6667, 0.3333, 0.221], ["Ga", 0.8333, 0.6667, 0.221], ["Ga", 0.8333, 0.1667, 0.221], ["N", 0.1667, 0.6667, 0.2346], ["N", 0.3333, 1.0, 0.2346], ["N", 0.1667, 0.1667, 0.2346], ["N", 0.3333, 0.5, 0.2346], ["N", 0.5, 0.8333, 0.2346], ["N", 0.5, 0.3333, 0.2346], ["N", 0.6667, 0.6667, 0.2346], ["N", 0.8333, 1.0, 0.2346], ["N", 0.6667, 0.1667, 0.2346], ["N", 0.8333, 0.5, 0.2346], ["N", 0.0, 0.8333, 0.2346], ["N", 1.0, 0.3333, 0.2346], ["H", 0.3333, 1.0, 0.2563], ["H", 0.1667, 0.1667, 0.2563], ["H", 0.3333, 0.5, 0.2563], ["H", 0.5, 0.8333, 0.2563], ["H", 0.6667, 0.6667, 0.2563], ["H", 0.6667, 0.1667, 0.2563], ["H", 0.8333, 0.5, 0.2563], ["H", 0.0, 0.8333, 0.2563], ["H", 1.0, 0.3333, 0.2563], ["O", 0.2069, 0.2191, 0.913], ["Al", 0.1427, 0.793, 0.7734], ["O", 0.7565, 0.0919, 0.7362], ["Al", 0.3306, 0.0091, 0.6496], ["O", 0.4614, 0.9556, 0.7272], ["Al", 0.7048, 0.8657, 0.8884], ["O", 0.9485, 0.8976, 0.6898], ["Al", 0.7622, 0.1047, 0.6991], ["O", 0.1661, 0.4411, 0.8057], ["O", 0.8632, 0.2039, 0.87], ["O", 0.2759, 0.3669, 0.8481], ["Al", 0.8009, 0.7137, 0.761], ["Al", 0.1872, 0.1943, 0.9478], ["O", 0.3732, 0.7643, 0.6787], ["Al", 0.2175, 0.4828, 0.6575], ["Al", 0.6651, 0.1698, 0.945], ["Al", 0.9597, 0.7988, 0.8098], ["O", 0.7416, 0.3359, 0.7662], ["O", 0.013, 0.0552, 0.9605], ["Al", 0.9246, 0.4411, 0.7642], ["O", 0.9471, 0.2936, 0.7681], ["O", 0.4598, 0.4308, 0.8849], ["Al", 0.7847, 0.7713, 0.7064], ["O", 0.462, 0.9716, 0.6354], ["Al", 0.851, 0.9747, 0.817], ["Al", 0.2967, 0.1535, 0.7789], ["O", 0.6067, 0.3598, 0.8183], ["Al", 0.7502, 0.1673, 0.7715], ["Al", 0.1196, 0.3302, 0.7752], ["O", 0.8056, 0.4193, 0.8683], ["O", 0.557, 0.8761, 0.8926], ["O", 0.7816, 0.7926, 0.8016], ["Al", 0.6101, 0.3723, 0.7775], ["O", 0.383, 0.1764, 0.8695], ["O", 0.1901, 0.7239, 0.7241], ["Ge", 0.423, 0.9644, 0.7628], ["O", 0.8325, 0.6541, 0.9619], ["O", 0.9475, 0.4585, 0.6362], ["O", 0.2518, 0.6794, 0.9122], ["O", 0.6393, 0.1762, 0.9089], ["Al", 0.3838, 0.7589, 0.8874], ["O", 0.0567, 0.6007, 0.7786], ["Al", 0.0339, 0.0744, 0.7043], ["O", 0.3749, 0.6192, 0.8648], ["O", 0.7894, 0.4946, 0.6761], ["O", 0.6772, 0.5551, 0.7774], ["O", 0.1646, 0.8861, 0.6346], ["Ge", 0.4586, 0.5216, 0.8528], ["Al", 0.9511, 0.3042, 0.8382], ["Al", 0.6234, 0.4018, 0.6607], ["O", 0.2031, 0.4957, 0.7535], ["O", 0.1399, 0.473, 0.6891], ["Al", 0.2271, 0.5074, 0.8412], ["O", 0.4507, 0.2675, 0.7636], ["Al", 0.5174, 0.8681, 0.6575], ["O", 0.6674, 0.3024, 0.635], ["Ge", 0.2026, 0.7772, 0.841], ["O", 0.0094, 0.5434, 0.9628], ["Al", 0.9887, 0.5381, 0.8791], ["O", 0.6551, 0.9677, 0.6781], ["O", 0.7991, 0.9352, 0.8549], ["O", 0.1411, 0.8311, 0.8124], ["Al", 0.6732, 0.618, 0.8146], ["O", 0.5902, 0.5063, 0.6339], ["O", 0.7911, 0.1232, 0.9587], ["O", 0.1101, 0.125, 0.864], ["O", 0.8446, 0.6197, 0.8217], ["Al", 0.7231, 0.2318, 0.8766], ["O", 0.7649, 0.8325, 0.7405], ["O", 0.7945, 0.033, 0.7866], ["O", 0.2902, 0.12, 0.9624], ["O", 0.9781, 0.7877, 0.7715], ["Al", 0.2176, 0.6041, 0.7865], ["O", 0.5322, 0.5618, 0.9616], ["O", 0.5575, 0.7561, 0.6345], ["O", 0.9713, 0.5705, 0.9148], ["Al", 0.0108, 0.153, 0.6539], ["O", 0.2365, 0.5986, 0.6309], ["Al", 0.1407, 0.5415, 0.7218], ["O", 0.5035, 0.0482, 0.9621], ["Ge", 0.81, 0.2889, 0.6507], ["O", 0.7325, 0.8411, 0.9595], ["Al", 0.6395, 0.5502, 0.8922], ["O", 0.3691, 0.4656, 0.6607], ["Al", 0.8431, 0.0082, 0.7521], ["Al", 0.4707, 0.2077, 0.8362], ["Al", 0.2786, 0.2522, 0.8802], ["Al", 0.3328, 0.9966, 0.9472], ["O", 0.7697, 0.2566, 0.6854], ["Al", 0.5424, 0.6105, 0.6561], ["Al", 0.8498, 0.0082, 0.9445], ["O", 0.9581, 0.4898, 0.7272], ["O", 0.49, 0.5594, 0.8163], ["Al", 0.6889, 0.6633, 0.944], ["O", 0.0586, 0.6982, 0.8626], ["O", 0.0147, 0.0838, 0.7398], ["O", 0.8507, 0.1706, 0.634], ["O", 0.8562, 0.0067, 0.907], ["O", 0.6547, 0.6071, 0.8558], ["O", 0.9281, 0.1326, 0.6869], ["O", 0.4846, 0.3151, 0.6819], ["Al", 0.4359, 0.0544, 0.8822], ["O", 0.1303, 0.3134, 0.6366], ["O", 0.3489, 0.8767, 0.863], ["Al", 0.0113, 0.8568, 0.657], ["O", 0.9885, 0.9962, 0.6365], ["O", 0.892, 0.7038, 0.6334], ["O", 0.5671, 0.0738, 0.7822], ["O", 0.2124, 0.3424, 0.9648], ["O", 0.857, 0.3514, 0.8164], ["O", 0.3123, 0.7882, 0.775], ["O", 0.069, 0.4533, 0.8599], ["Al", 0.3331, 0.2836, 0.6662], ["Al", 0.9391, 0.0895, 0.8727], ["O", 0.574, 0.1438, 0.8543], ["O", 0.2044, 0.8238, 0.9596], ["Al", 0.7866, 0.446, 0.8309], ["O", 0.8201, 0.6526, 0.7257], ["O", 0.6812, 0.7155, 0.9074], ["O", 0.3142, 0.1459, 0.8167], ["O", 0.7025, 0.5088, 0.9214], ["O", 0.2676, 0.9844, 0.7647], ["Ge", 0.3249, 0.851, 0.7033], ["O", 0.3429, 0.1705, 0.6364], ["O", 0.6534, 0.6781, 0.6834], ["O", 0.1775, 0.2152, 0.7859], ["O", 0.2981, 0.9742, 0.6852], ["Al", 0.9283, 0.5912, 0.6527], ["Al", 0.9055, 0.5865, 0.7065], ["Al", 0.1421, 0.1518, 0.8252], ["O", 0.7276, 0.3393, 0.9609], ["Al", 0.1296, 0.6635, 0.9365], ["O", 0.3424, 0.9871, 0.9122], ["O", 0.1642, 0.1698, 0.6784], ["O", 0.0216, 0.7099, 0.679], ["Al", 0.8379, 0.5119, 0.9428], ["O", 0.0137, 0.974, 0.8167], ["O", 0.2529, 0.6677, 0.8239], ["O", 0.9813, 0.1726, 0.8265]]}, "structure_after_r2scan": {"lattice_angstrom": [[9.567, 5.524, 0.0], [-9.567, 5.524, 0.0], [0.0, 0.0, 47.009]], "sites_fractional": [["Ga", 0.003, 0.4985, 0.5968], ["Ga", 0.1611, 0.8372, 0.5964], ["Ga", 0.9945, 0.996, 0.5972], ["Ga", 0.164, 0.3338, 0.5979], ["Ga", 0.3231, 0.6592, 0.5981], ["Ga", 0.3285, 0.1668, 0.5971], ["Ga", 0.5085, 0.4959, 0.5972], ["Ga", 0.6485, 0.8209, 0.598], ["Ga", 0.4922, 0.9954, 0.596], ["Ga", 0.6646, 0.3286, 0.5953], ["Ga", 0.8349, 0.6704, 0.5955], ["Ga", 0.8325, 0.1626, 0.5945], ["N", 0.16, 0.67, 0.5828], ["N", 0.3303, 0.0022, 0.5828], ["N", 0.1616, 0.1658, 0.5839], ["N", 0.3378, 0.4959, 0.5847], ["N", 0.4891, 0.8278, 0.583], ["N", 0.4985, 0.3282, 0.5829], ["N", 0.6665, 0.6671, 0.5832], ["N", 0.8224, 0.9898, 0.5843], ["N", 0.6635, 0.1609, 0.583], ["N", 0.8316, 0.4987, 0.5836], ["N", 0.9978, 0.8364, 0.5816], ["N", 0.9994, 0.3331, 0.5824], ["Ga", 0.1658, 0.6676, 0.5417], ["Ga", 0.3327, 0.0003, 0.5416], ["Ga", 0.166, 0.1667, 0.5421], ["Ga", 0.3341, 0.4994, 0.5425], ["Ga", 0.4984, 0.8324, 0.5417], ["Ga", 0.4993, 0.3326, 0.5414], ["Ga", 0.6668, 0.6672, 0.5416], ["Ga", 0.8317, 0.9975, 0.5421], ["Ga", 0.6659, 0.1656, 0.5413], ["Ga", 0.8337, 0.5003, 0.5418], ["Ga", 0.0004, 0.8342, 0.541], ["Ga", 0.0009, 0.3342, 0.5412], ["N", 0.0, 0.5, 0.528], ["N", 0.1667, 0.8333, 0.528], ["N", 0.0, 0.0, 0.528], ["N", 0.1667, 0.3333, 0.528], ["N", 0.3333, 0.6667, 0.528], ["N", 0.3333, 0.1667, 0.528], ["N", 0.5, 0.5, 0.528], ["N", 0.6667, 0.8333, 0.528], ["N", 0.5, 0.0, 0.528], ["N", 0.6667, 0.3333, 0.528], ["N", 0.8333, 0.6667, 0.528], ["N", 0.8333, 0.1667, 0.528], ["Ga", 0.0, 0.5, 0.4864], ["Ga", 0.1667, 0.8333, 0.4864], ["Ga", 0.0, 0.0, 0.4864], ["Ga", 0.1667, 0.3333, 0.4864], ["Ga", 0.3333, 0.6667, 0.4864], ["Ga", 0.3333, 0.1667, 0.4864], ["Ga", 0.5, 0.5, 0.4864], ["Ga", 0.6667, 0.8333, 0.4864], ["Ga", 0.5, 0.0, 0.4864], ["Ga", 0.6667, 0.3333, 0.4864], ["Ga", 0.8333, 0.6667, 0.4864], ["Ga", 0.8333, 0.1667, 0.4864], ["N", 0.1667, 0.6667, 0.4727], ["N", 0.3333, 1.0, 0.4727], ["N", 0.1667, 0.1667, 0.4727], ["N", 0.3333, 0.5, 0.4727], ["N", 0.5, 0.8333, 0.4727], ["N", 0.5, 0.3333, 0.4727], ["N", 0.6667, 0.6667, 0.4727], ["N", 0.8333, 1.0, 0.4727], ["N", 0.6667, 0.1667, 0.4727], ["N", 0.8333, 0.5, 0.4727], ["N", 0.0, 0.8333, 0.4727], ["N", 1.0, 0.3333, 0.4727], ["Ga", 0.1667, 0.6667, 0.4311], ["Ga", 0.3333, 1.0, 0.4311], ["Ga", 0.1667, 0.1667, 0.4311], ["Ga", 0.3333, 0.5, 0.4311], ["Ga", 0.5, 0.8333, 0.4311], ["Ga", 0.5, 0.3333, 0.4311], ["Ga", 0.6667, 0.6667, 0.4311], ["Ga", 0.8333, 1.0, 0.4311], ["Ga", 0.6667, 0.1667, 0.4311], ["Ga", 0.8333, 0.5, 0.4311], ["Ga", 0.0, 0.8333, 0.4311], ["Ga", 1.0, 0.3333, 0.4311], ["N", 0.0, 0.5, 0.4175], ["N", 0.1667, 0.8333, 0.4175], ["N", 0.0, 0.0, 0.4175], ["N", 0.1667, 0.3333, 0.4175], ["N", 0.3333, 0.6667, 0.4175], ["N", 0.3333, 0.1667, 0.4175], ["N", 0.5, 0.5, 0.4175], ["N", 0.6667, 0.8333, 0.4175], ["N", 0.5, 0.0, 0.4175], ["N", 0.6667, 0.3333, 0.4175], ["N", 0.8333, 0.6667, 0.4175], ["N", 0.8333, 0.1667, 0.4175], ["Ga", 0.0, 0.5, 0.3759], ["Ga", 0.1667, 0.8333, 0.3759], ["Ga", 0.0, 0.0, 0.3759], ["Ga", 0.1667, 0.3333, 0.3759], ["Ga", 0.3333, 0.6667, 0.3759], ["Ga", 0.3333, 0.1667, 0.3759], ["Ga", 0.5, 0.5, 0.3759], ["Ga", 0.6667, 0.8333, 0.3759], ["Ga", 0.5, 0.0, 0.3759], ["Ga", 0.6667, 0.3333, 0.3759], ["Ga", 0.8333, 0.6667, 0.3759], ["Ga", 0.8333, 0.1667, 0.3759], ["N", 0.1667, 0.6667, 0.3622], ["N", 0.3333, 1.0, 0.3622], ["N", 0.1667, 0.1667, 0.3622], ["N", 0.3333, 0.5, 0.3622], ["N", 0.5, 0.8333, 0.3622], ["N", 0.5, 0.3333, 0.3622], ["N", 0.6667, 0.6667, 0.3622], ["N", 0.8333, 1.0, 0.3622], ["N", 0.6667, 0.1667, 0.3622], ["N", 0.8333, 0.5, 0.3622], ["N", 0.0, 0.8333, 0.3622], ["N", 1.0, 0.3333, 0.3622], ["H", 0.3333, 1.0, 0.3405], ["H", 0.1667, 0.1667, 0.3405], ["H", 0.3333, 0.5, 0.3405], ["H", 0.5, 0.8333, 0.3405], ["H", 0.6667, 0.6667, 0.3405], ["H", 0.6667, 0.1667, 0.3405], ["H", 0.8333, 0.5, 0.3405], ["H", 0.0, 0.8333, 0.3405], ["H", 1.0, 0.3333, 0.3405], ["Ga", 0.0019, 0.5019, 0.0002], ["Ga", 0.1692, 0.8306, 0.9989], ["Ga", 0.0051, 0.0068, 0.9993], ["Ga", 0.1713, 0.3356, 0.0011], ["Ga", 0.3388, 0.667, 0.006], ["Ga", 0.3321, 0.1654, 0.0007], ["Ga", 0.5031, 0.5055, 0.9975], ["Ga", 0.6765, 0.8306, 0.9976], ["Ga", 0.5036, 0.0061, 0.0007], ["Ga", 0.6746, 0.338, 0.9999], ["Ga", 0.8365, 0.6679, 0.0007], ["Ga", 0.8332, 0.1646, 0.9991], ["N", 0.1716, 0.6676, 0.0143], ["N", 0.334, 0.9977, 0.014], ["N", 0.1688, 0.1667, 0.0153], ["N", 0.339, 0.5028, 0.0151], ["N", 0.5083, 0.8373, 0.0112], ["N", 0.503, 0.3351, 0.0115], ["N", 0.6719, 0.6691, 0.0146], ["N", 0.8358, 0.001, 0.0134], ["N", 0.6708, 0.1693, 0.014], ["N", 0.8372, 0.5026, 0.0148], ["N", 0.006, 0.8378, 0.0121], ["N", 0.9995, 0.333, 0.0126], ["Ga", 0.166, 0.6669, 0.0558], ["Ga", 0.3328, 0.9996, 0.0551], ["Ga", 0.1665, 0.166, 0.0556], ["Ga", 0.3345, 0.4989, 0.056], ["Ga", 0.5034, 0.8355, 0.055], ["Ga", 0.5007, 0.3342, 0.0541], ["Ga", 0.6672, 0.6671, 0.055], ["Ga", 0.8338, 0.0001, 0.0546], ["Ga", 0.6681, 0.1679, 0.0552], ["Ga", 0.8333, 0.5004, 0.0555], ["Ga", 0.0007, 0.8345, 0.0543], ["Ga", 0.9993, 0.3328, 0.0545], ["N", 0.0, 0.5, 0.0689], ["N", 0.1667, 0.8333, 0.0689], ["N", 0.0, 0.0, 0.0689], ["N", 0.1667, 0.3333, 0.0689], ["N", 0.3333, 0.6667, 0.0689], ["N", 0.3333, 0.1667, 0.0689], ["N", 0.5, 0.5, 0.0689], ["N", 0.6667, 0.8333, 0.0689], ["N", 0.5, 0.0, 0.0689], ["N", 0.6667, 0.3333, 0.0689], ["N", 0.8333, 0.6667, 0.0689], ["N", 0.8333, 0.1667, 0.0689], ["Ga", 0.0, 0.5, 0.1105], ["Ga", 0.1667, 0.8333, 0.1105], ["Ga", 0.0, 0.0, 0.1105], ["Ga", 0.1667, 0.3333, 0.1105], ["Ga", 0.3333, 0.6667, 0.1105], ["Ga", 0.3333, 0.1667, 0.1105], ["Ga", 0.5, 0.5, 0.1105], ["Ga", 0.6667, 0.8333, 0.1105], ["Ga", 0.5, 0.0, 0.1105], ["Ga", 0.6667, 0.3333, 0.1105], ["Ga", 0.8333, 0.6667, 0.1105], ["Ga", 0.8333, 0.1667, 0.1105], ["N", 0.1667, 0.6667, 0.1241], ["N", 0.3333, 1.0, 0.1241], ["N", 0.1667, 0.1667, 0.1241], ["N", 0.3333, 0.5, 0.1241], ["N", 0.5, 0.8333, 0.1241], ["N", 0.5, 0.3333, 0.1241], ["N", 0.6667, 0.6667, 0.1241], ["N", 0.8333, 1.0, 0.1241], ["N", 0.6667, 0.1667, 0.1241], ["N", 0.8333, 0.5, 0.1241], ["N", 0.0, 0.8333, 0.1241], ["N", 1.0, 0.3333, 0.1241], ["Ga", 0.1667, 0.6667, 0.1657], ["Ga", 0.3333, 1.0, 0.1657], ["Ga", 0.1667, 0.1667, 0.1657], ["Ga", 0.3333, 0.5, 0.1657], ["Ga", 0.5, 0.8333, 0.1657], ["Ga", 0.5, 0.3333, 0.1657], ["Ga", 0.6667, 0.6667, 0.1657], ["Ga", 0.8333, 1.0, 0.1657], ["Ga", 0.6667, 0.1667, 0.1657], ["Ga", 0.8333, 0.5, 0.1657], ["Ga", 0.0, 0.8333, 0.1657], ["Ga", 1.0, 0.3333, 0.1657], ["N", 0.0, 0.5, 0.1794], ["N", 0.1667, 0.8333, 0.1794], ["N", 0.0, 0.0, 0.1794], ["N", 0.1667, 0.3333, 0.1794], ["N", 0.3333, 0.6667, 0.1794], ["N", 0.3333, 0.1667, 0.1794], ["N", 0.5, 0.5, 0.1794], ["N", 0.6667, 0.8333, 0.1794], ["N", 0.5, 0.0, 0.1794], ["N", 0.6667, 0.3333, 0.1794], ["N", 0.8333, 0.6667, 0.1794], ["N", 0.8333, 0.1667, 0.1794], ["Ga", 0.0, 0.5, 0.221], ["Ga", 0.1667, 0.8333, 0.221], ["Ga", 0.0, 0.0, 0.221], ["Ga", 0.1667, 0.3333, 0.221], ["Ga", 0.3333, 0.6667, 0.221], ["Ga", 0.3333, 0.1667, 0.221], ["Ga", 0.5, 0.5, 0.221], ["Ga", 0.6667, 0.8333, 0.221], ["Ga", 0.5, 0.0, 0.221], ["Ga", 0.6667, 0.3333, 0.221], ["Ga", 0.8333, 0.6667, 0.221], ["Ga", 0.8333, 0.1667, 0.221], ["N", 0.1667, 0.6667, 0.2346], ["N", 0.3333, 1.0, 0.2346], ["N", 0.1667, 0.1667, 0.2346], ["N", 0.3333, 0.5, 0.2346], ["N", 0.5, 0.8333, 0.2346], ["N", 0.5, 0.3333, 0.2346], ["N", 0.6667, 0.6667, 0.2346], ["N", 0.8333, 1.0, 0.2346], ["N", 0.6667, 0.1667, 0.2346], ["N", 0.8333, 0.5, 0.2346], ["N", 0.0, 0.8333, 0.2346], ["N", 1.0, 0.3333, 0.2346], ["H", 0.3333, 1.0, 0.2563], ["H", 0.1667, 0.1667, 0.2563], ["H", 0.3333, 0.5, 0.2563], ["H", 0.5, 0.8333, 0.2563], ["H", 0.6667, 0.6667, 0.2563], ["H", 0.6667, 0.1667, 0.2563], ["H", 0.8333, 0.5, 0.2563], ["H", 0.0, 0.8333, 0.2563], ["H", 1.0, 0.3333, 0.2563], ["O", 0.1996, 0.2191, 0.9129], ["Al", 0.1289, 0.786, 0.7743], ["O", 0.7453, 0.0865, 0.736], ["Al", 0.3254, 0.0071, 0.65], ["O", 0.4504, 0.9455, 0.7276], ["Al", 0.6963, 0.8644, 0.8884], ["O", 0.9437, 0.8958, 0.69], ["Al", 0.7569, 0.1041, 0.6991], ["O", 0.143, 0.4295, 0.8069], ["O", 0.852, 0.2009, 0.8689], ["O", 0.2646, 0.3643, 0.8488], ["Al", 0.7881, 0.7082, 0.7612], ["Al", 0.1841, 0.1933, 0.9476], ["O", 0.3684, 0.7596, 0.6785], ["Al", 0.2124, 0.48, 0.6581], ["Al", 0.6654, 0.1715, 0.9454], ["Al", 0.9447, 0.79, 0.81], ["O", 0.7274, 0.3297, 0.7657], ["O", 0.0103, 0.0546, 0.9605], ["Al", 0.9106, 0.434, 0.7641], ["O", 0.9328, 0.2864, 0.7681], ["O", 0.451, 0.4271, 0.8851], ["Al", 0.78, 0.7694, 0.7066], ["O", 0.4547, 0.9681, 0.6352], ["Al", 0.8362, 0.9668, 0.8167], ["Al", 0.2825, 0.1463, 0.7786], ["O", 0.5925, 0.3527, 0.8175], ["Al", 0.7356, 0.1605, 0.7713], ["Al", 0.1044, 0.3221, 0.7758], ["O", 0.7904, 0.4146, 0.8678], ["O", 0.5492, 0.8754, 0.8931], ["O", 0.7673, 0.785, 0.8011], ["Al", 0.5948, 0.366, 0.7766], ["O", 0.3673, 0.171, 0.8686], ["O", 0.1801, 0.7149, 0.7233], ["Ge", 0.4086, 0.9544, 0.7629], ["O", 0.8271, 0.6517, 0.9619], ["O", 0.9421, 0.4577, 0.6365], ["O", 0.2534, 0.6811, 0.9144], ["O", 0.6494, 0.1857, 0.91], ["Al", 0.377, 0.7562, 0.888], ["O", 0.0428, 0.5929, 0.7787], ["Al", 0.0278, 0.0717, 0.7047], ["O", 0.3647, 0.6159, 0.8654], ["O", 0.7835, 0.4934, 0.6763], ["O", 0.6621, 0.5484, 0.7768], ["O", 0.1603, 0.8855, 0.6346], ["Ge", 0.4481, 0.518, 0.8532], ["Al", 0.9433, 0.3014, 0.8369], ["Al", 0.6181, 0.3986, 0.6609], ["O", 0.1906, 0.487, 0.7543], ["O", 0.1327, 0.4655, 0.6897], ["Al", 0.2155, 0.5021, 0.842], ["O", 0.4347, 0.262, 0.7629], ["Al", 0.5113, 0.8663, 0.6574], ["O", 0.6635, 0.3003, 0.6352], ["Ge", 0.1888, 0.7688, 0.8411], ["O", 0.0059, 0.5444, 0.963], ["Al", 0.972, 0.53, 0.8786], ["O", 0.6483, 0.9732, 0.6772], ["O", 0.7852, 0.9295, 0.8546], ["O", 0.1265, 0.8227, 0.8128], ["Al", 0.6582, 0.6108, 0.8143], ["O", 0.5842, 0.5038, 0.6344], ["O", 0.7901, 0.1232, 0.9593], ["O", 0.0988, 0.1196, 0.864], ["O", 0.8297, 0.6113, 0.8213], ["Al", 0.7121, 0.2265, 0.8763], ["O", 0.755, 0.8284, 0.7404], ["O", 0.7809, 0.0265, 0.7864], ["O", 0.2883, 0.1201, 0.9624], ["O", 0.965, 0.7804, 0.7718], ["Al", 0.2026, 0.5952, 0.7871], ["O", 0.5293, 0.5666, 0.9621], ["O", 0.5523, 0.7542, 0.6345], ["O", 0.9651, 0.5654, 0.9147], ["Al", 0.0073, 0.1512, 0.6543], ["O", 0.2289, 0.5915, 0.6306], ["Al", 0.1307, 0.5334, 0.7224], ["O", 0.5021, 0.049, 0.9623], ["Ge", 0.8067, 0.2875, 0.651], ["O", 0.7316, 0.8418, 0.9594], ["Al", 0.6308, 0.5478, 0.8918], ["O", 0.3645, 0.4641, 0.6616], ["Al", 0.8319, 0.0037, 0.7521], ["Al", 0.4572, 0.2029, 0.8356], ["Al", 0.2665, 0.2496, 0.8798], ["Al", 0.3315, 0.9971, 0.9471], ["O", 0.7695, 0.259, 0.6858], ["Al", 0.5371, 0.6091, 0.6565], ["Al", 0.8476, 0.0085, 0.9438], ["O", 0.9485, 0.4838, 0.7272], ["O", 0.476, 0.5535, 0.8165], ["Al", 0.6845, 0.6617, 0.9434], ["O", 0.0471, 0.693, 0.8634], ["O", 0.004, 0.0798, 0.74], ["O", 0.8492, 0.1709, 0.6341], ["O", 0.849, 0.0059, 0.9065], ["O", 0.6445, 0.6036, 0.8555], ["O", 0.9217, 0.1283, 0.687], ["O", 0.4804, 0.3123, 0.6825], ["Al", 0.4148, 0.0455, 0.8803], ["O", 0.1276, 0.3106, 0.6369], ["O", 0.3346, 0.8699, 0.8632], ["Al", 0.007, 0.8556, 0.6573], ["O", 0.9853, 0.9954, 0.6367], ["O", 0.8876, 0.7031, 0.6334], ["O", 0.5527, 0.0665, 0.7822], ["O", 0.211, 0.3411, 0.9649], ["O", 0.8416, 0.343, 0.8161], ["O", 0.2977, 0.7794, 0.7753], ["O", 0.0556, 0.4484, 0.86], ["Al", 0.3288, 0.282, 0.6671], ["Al", 0.9273, 0.0872, 0.871], ["O", 0.5596, 0.1385, 0.8547], ["O", 0.2013, 0.8247, 0.9597], ["Al", 0.7717, 0.438, 0.8303], ["O", 0.8133, 0.6499, 0.7257], ["O", 0.6732, 0.714, 0.9071], ["O", 0.3004, 0.1365, 0.8162], ["O", 0.6965, 0.5107, 0.9215], ["O", 0.2546, 0.9764, 0.7648], ["Ge", 0.316, 0.8433, 0.7032], ["O", 0.339, 0.1693, 0.6369], ["O", 0.6491, 0.6806, 0.6834], ["O", 0.1636, 0.2081, 0.7863], ["O", 0.2908, 0.9683, 0.6852], ["Al", 0.9215, 0.5898, 0.653], ["Al", 0.901, 0.5853, 0.7069], ["Al", 0.1282, 0.1412, 0.8251], ["O", 0.7249, 0.3404, 0.9615], ["Al", 0.1238, 0.6619, 0.9365], ["O", 0.3413, 0.9905, 0.9122], ["O", 0.1596, 0.1676, 0.6791], ["O", 0.0154, 0.7085, 0.6791], ["Al", 0.8317, 0.51, 0.9424], ["O", 0.9985, 0.9644, 0.8171], ["O", 0.2407, 0.6607, 0.8241], ["O", 0.9669, 0.1626, 0.8269]]}, "definitions": "The barrier for holes is the channel's valence edge less the insulator's, and that for electrons is the insulator's conduction edge less the channel's. By our own rule, the glass's valence edge passes over one filled level for every 20 anions, which in oxides usually puts it 0.2 to 0.7 eV under the highest, and with nitrogen can put it further. Its conduction edge passes over up to as many empty levels that are spread over fewer than ten atoms.", "run_times": ["r²SCAN and HSE06 on the channel's crystal (4 atoms): 11 s on 16 vCPUs (Intel Xeon).", "melt, quench and vibrations of the glass with PET-MAD, 6 runs (125 atoms): 2,701 to 3,593 s each on 4 vCPUs (AMD EPYC).", "r²SCAN relaxation of the glass in the DFT code, 6 runs (125 atoms): 142 to 636 s each on 16 vCPUs (AMD EPYC, Intel Xeon).", "levels of the glass in the DFT code, once with HSE06 and twice with dielectric-dependent PBE0, 6 runs (125 atoms): 190 to 408 s each on 16 vCPUs (AMD EPYC, Intel Xeon).", "melt and quench of the insulator on the channel with PET-MAD, 10 runs (307 atoms): 1,398 to 2,765 s each on 16 vCPUs (AMD EPYC).", "r²SCAN relaxation of the stack in the DFT code, 10 runs (397 atoms): 320 to 1,260 s each on 16 vCPUs (AMD EPYC, Intel Xeon)."]}